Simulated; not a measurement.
{"formula": "RbY2CuS4", "space_group": "Cmcm", "property": "phonon spectrum", "method": {"name": "harmonic phonons by finite displacements in r²SCAN", "program": "The DFT code for the forces and phonopy 4.13 for the interpolation, with our own scripts for the force constants and sums", "known_error": "In our tests of r²SCAN on insulators without moments, the highest optical frequency at Γ, without any longitudinal shift, was typically 1.3% from the measured one (91 crystals) and the entropy at 298 K 1.2% (62), with nine in ten within about 6 and 4%, but one soft polar mode was 30% too low."}, "notes": ["The force constants are from frozen waves at 6 distinct wavevectors, on a superlattice that is at least 7 Å across.", "The LO–TO splitting is from Born charges and ε∞ found by perturbation theory with r²SCAN.", "The optical frequencies at Γ are without the shift of the longitudinal modes.", "On a superlattice under 10 Å across the displacements may be off by 5% or more, since it has few of the long waves on which they rest.", "The sums over the modes are given whether or not the crystal survives to each temperature, and leave out anharmonicity and thermal expansion.", "An instability between the calculated wavevectors could be missed, as could a weak one to a uniform strain.", "The Debye temperature is that of a Debye spectrum with the same mean frequency, and can lie far from the usual one, which rests on the sound waves.", "The dispersion's lines are in the reciprocal axes of the conventional cell, and run from Γ up to the wave that doubles the primitive cell. A point with * is interpolated, which is least sure for the lowest branches, and can make a real mode imaginary. At ζ = 0 the longitudinal modes have their shift for that direction. On a superlattice under 10 Å across, a low mode with * can be off by half or more, as one was in our test of HfVGe.", "Wavevectors q are in the reciprocal axes of the conventional cell. After ≡ comes the shortest equivalent one.", "The remaining notes are on the crystal's structure and ground state.", "r²SCAN puts Cu's and Ag's filled d levels too high, so such a compound's gap is typically 0.6 to 1.1 eV too narrow, and can close."], "structure": {"cell": {"a": 3.975, "b": 13.706, "c": 13.747}, "sites": [["Rb", "4c", 0, 0.107, 0.25], ["Y", "8f", 0, 0.3656, 0.0618], ["Cu", "4c", 0, 0.8343, 0.25], ["S", "4a", 0, 0, 0], ["S", "4c", 0, 0.424, 0.25], ["S", "8f", 0, 0.2601, 0.6092]], "relaxed_in": "r²SCAN", "starting_structure": "a calculated one from the Materials Cloud three-dimensional crystals database, as copied in the data set Massive Atomic Diversity"}, "values": {"has_imaginary_modes": false, "highest_frequency_cm-1": 338, "optical_frequencies_at_gamma_cm-1": [47, 60, 61, 72, 74, 83, 90, 91, 95, 97, 98, 101, 110, 112, 114, 118, 122, 126, 139, 153, 154, 161, 165, 185, 186, 223, 224, 225, 227, 230, 233, 243, 247, 252, 255, 260, 261, 262, 268, 276, 301, 310, 315, 323, 333], "highest_longitudinal_frequency_at_gamma_cm-1": 338, "frequencies_at_zone_boundary_cm-1": {"q = (0, 0, 1/2)": [31, 31, 33, 33, 59, 59, 77, 77, 81, 81, 92, 92, 94, 94, 99, 99, 116, 116, 124, 124, 136, 136, 154, 154, 164, 164, 186, 186, 224, 224, 227, 227, 232, 232, 254, 254, 255, 255, 261, 261, 270, 270, 308, 308, 319, 319, 331, 331], "q = (1, 0, 0) ≡ (0, 1, 0)": [47, 61, 65, 69, 70, 72, 77, 77, 81, 82, 83, 84, 88, 92, 97, 103, 112, 116, 118, 124, 129, 133, 143, 144, 159, 159, 187, 187, 220, 222, 229, 233, 240, 242, 245, 248, 248, 258, 261, 263, 264, 290, 297, 301, 307, 315, 333, 336], "q = (1, 0, 1/2) ≡ (0, 1, 1/2)": [53, 53, 66, 66, 68, 68, 77, 77, 81, 81, 86, 86, 95, 95, 104, 104, 115, 115, 116, 116, 133, 133, 138, 138, 160, 160, 187, 187, 221, 221, 231, 231, 242, 242, 245, 245, 253, 253, 262, 262, 276, 276, 302, 302, 313, 313, 333, 333], "q = (1/2, 1/2, 0)": [69, 69, 80, 86, 92, 94, 96, 97, 100, 100, 105, 106, 113, 114, 115, 117, 119, 120, 121, 123, 138, 147, 149, 157, 174, 180, 220, 222, 227, 227, 235, 235, 240, 244, 248, 249, 252, 257, 264, 264, 271, 273, 281, 286, 305, 313, 317, 318], "q = (1/2, 1/2, 1/2)": [69, 69, 82, 82, 90, 90, 99, 99, 102, 102, 109, 109, 113, 113, 114, 114, 118, 118, 121, 121, 143, 143, 154, 154, 177, 177, 220, 220, 227, 227, 238, 238, 244, 244, 247, 247, 250, 250, 266, 266, 267, 267, 295, 295, 301, 301, 319, 319]}, "dispersion_cm-1": {"(ζ, 0, 0)": {"ζ = 0": [0, 0, 0, 47, 60, 61, 72, 74, 84, 90, 91, 95, 97, 98, 101, 110, 112, 114, 118, 122, 126, 139, 153, 154, 161, 165, 185, 210, 224, 225, 227, 230, 233, 243, 247, 252, 255, 259, 261, 262, 268, 276, 301, 308, 310, 315, 323, 333], "ζ = 1/2*": [69, 69, 85, 87, 91, 91, 93, 96, 101, 103, 104, 105, 114, 116, 116, 118, 119, 120, 120, 122, 137, 144, 146, 164, 175, 179, 222, 225, 227, 227, 230, 234, 241, 246, 247, 248, 250, 258, 263, 264, 271, 273, 279, 288, 305, 313, 316, 318], "ζ = 1": [47, 61, 65, 69, 70, 72, 77, 77, 81, 82, 83, 84, 88, 92, 97, 103, 112, 116, 118, 124, 129, 133, 143, 144, 159, 159, 187, 187, 220, 222, 229, 233, 240, 242, 245, 248, 248, 258, 261, 263, 264, 290, 297, 301, 307, 315, 333, 336]}, "(0, ζ, 0)": {"ζ = 0": [0, 0, 0, 47, 60, 61, 72, 74, 83, 90, 91, 95, 97, 98, 101, 112, 112, 114, 118, 123, 126, 139, 154, 156, 161, 165, 185, 186, 223, 224, 227, 230, 233, 243, 247, 252, 255, 260, 260, 262, 268, 274, 301, 310, 311, 315, 323, 338], "ζ = 1/2*": [31, 39, 55, 57, 65, 68, 69, 71, 80, 89, 89, 93, 95, 95, 97, 107, 108, 116, 117, 119, 131, 141, 151, 153, 155, 162, 186, 186, 222, 223, 229, 233, 233, 243, 246, 250, 252, 258, 260, 262, 266, 282, 301, 306, 308, 315, 329, 337], "ζ = 1": [47, 61, 65, 69, 70, 72, 77, 77, 81, 82, 83, 84, 88, 92, 97, 103, 112, 116, 118, 124, 129, 133, 143, 144, 159, 159, 187, 187, 220, 222, 229, 233, 240, 242, 245, 248, 248, 258, 261, 263, 264, 290, 297, 301, 307, 315, 333, 336]}, "(0, 0, ζ)": {"ζ = 0": [0, 0, 0, 49, 60, 61, 72, 74, 83, 91, 92, 95, 97, 98, 101, 110, 112, 114, 118, 122, 126, 147, 153, 154, 161, 165, 185, 186, 223, 224, 225, 230, 230, 233, 247, 252, 255, 260, 261, 262, 268, 276, 301, 310, 315, 323, 328, 333], "ζ = 1/4*": [16, 17, 31, 44, 48, 70, 73, 75, 82, 91, 92, 92, 94, 97, 98, 100, 114, 117, 122, 126, 127, 144, 153, 154, 163, 165, 185, 186, 223, 224, 225, 229, 230, 233, 249, 253, 255, 259, 260, 262, 268, 273, 303, 313, 313, 322, 329, 333], "ζ = 1/2": [31, 31, 33, 33, 59, 59, 77, 77, 81, 81, 92, 92, 94, 94, 99, 99, 116, 116, 124, 124, 136, 136, 154, 154, 164, 164, 186, 186, 224, 224, 227, 227, 232, 232, 254, 254, 255, 255, 261, 261, 270, 270, 308, 308, 319, 319, 331, 331]}}, "density_of_states": {"bin_width_cm-1": 20, "percent_of_modes": [0, 0, 2, 8, 12, 15, 8, 7, 2, 1, 2, 12, 12, 7, 3, 7, 2]}, "mean_frequency_cm-1": 178, "mean_frequency_by_element_cm-1": {"Rb": 89, "Y": 143, "Cu": 119, "S": 232}, "debye_temperature_of_the_mean_frequency_K": 341, "widest_gap_cm-1": 0, "zero_point_energy_meV_per_atom": 33.1, "vibrational_free_energy_meV_per_atom": {"50 K": 33, "100 K": 29, "200 K": 10, "298 K": -19, "600 K": -150, "1000 K": -384}, "vibrational_entropy_J_per_K_mol_atoms": {"50 K": 3.4, "100 K": 11.0, "200 K": 23.8, "298 K": 32.8, "600 K": 49.5, "1000 K": 62.1}, "isochoric_heat_capacity_J_per_K_mol_atoms": {"50 K": 7.0, "100 K": 15.1, "200 K": 21.4, "298 K": 23.2, "600 K": 24.5, "1000 K": 24.8}, "isochoric_specific_heat_at_298_K_J_per_g_K": 0.408, "mean_on_site_force_constant_N_per_m": {"Rb": 44, "Y": 127, "Cu": 63, "S": 111}, "rms_displacement_along_one_axis_at_298_K_Å": {"Rb": 0.117, "Y": 0.085, "Cu": 0.11, "S": 0.091}, "rms_displacement_along_one_axis_at_0_K_Å": {"Rb": 0.049, "Y": 0.04, "Cu": 0.051, "S": 0.052}, "rms_displacement_by_axis_at_298_K_Å": {"Rb": {"a": 0.107, "b": 0.104, "c": 0.137}, "Y": {"a": 0.08, "b": 0.089, "c": 0.086}, "Cu": {"a": 0.115, "b": 0.114, "c": 0.101}, "S": {"a": 0.085, "b": 0.093, "c": 0.095}}}, "ground_state": {"method": "r²SCAN", "program": "dft", "energy_above_hull_meV_per_atom": 0, "magnetic_order": "none"}, "notes_on_the_results": {"notes": ["The zone's boundary is listed only where a wave doubles the cell. The softest mode there has 41% of its kinetic energy on Y, 28% on S, 18% on Rb and 13% on Cu, and moves the atoms mostly along b.", "The spectrum has no gap wider than 6 cm⁻¹."]}, "run_times": {"this_property": ["r²SCAN single point, 71 runs: from 12 s (16 atoms, 64 k-points) to 42 s (32 atoms, 32 k-points) on 16 vCPUs, summing to 30 min.", "r²SCAN DFPT permittivity and Born charges with their ground state (16 atoms, 80 k-points, further k-points of its own for the field's response): 43 s on 16 vCPUs (AMD EPYC).", "phonopy, phonon spectrum and thermal properties from given force constants (16 atoms): 3 s on 4 vCPUs (AMD EPYC).", "phonopy, phonon density of states from given force constants (16 atoms): 2 s on 4 vCPUs (AMD EPYC).", "phonopy, phonon dispersion from given force constants (16 atoms): 2 s on 4 vCPUs (AMD EPYC).", "Together these used 8.2 vCPU-hours."]}}